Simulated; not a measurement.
{"formula": "BaPdAgSb2", "space_group": "P4/nmm", "property": "Bader charges", "method": {"name": "r²SCAN+rVV10, with Bader's analysis of the density", "program": "our DFT code", "known_error": "In our tests on over 100 crystals, our DFT code's and VASP's mean charges of an element differed by 0.01 e in the median, and by about 0.3 e at most, in perchlorates, where our DFT code's match a calculation with all the electrons."}, "notes": ["Sites are numbered by element in the order of the structure's list, and are given only where an element's atoms differ by 0.05 e or more.", "A Bader charge is not an oxidation state: in a salt it's usually smaller, and in an alloy it also counts how the atoms share the space.", "Our own script averages the atoms' charges, and gives any maximum of the density on a bond between two like atoms of a non-metal or metalloid to those atoms.", "Electrons between the atoms, as in an electride, count as an atom's unless the density has a maximum there.", "The values leave out spin–orbit coupling."], "values": {"mean_charges_e": {"Ba": 1.3, "Pd": -0.53, "Ag": -0.31, "Sb": -0.23}, "charges_of_unlike_sites_e": {"Sb1": -0.29, "Sb2": -0.16}, "mean_basin_volumes_Å3": {"Ba": 26.9, "Pd": 22.1, "Ag": 22.5, "Sb": 28.2}}, "structure": {"origin_choice": 2, "cell": {"a": 4.829, "c": 10.962}, "sites": [["Ba", "2c", 0.25, 0.25, 0.2398], ["Pd", "2a", 0.75, 0.25, 0], ["Ag", "2c", 0.25, 0.25, 0.6374], ["Sb", "2b", 0.75, 0.25, 0.5], ["Sb", "2c", 0.25, 0.25, 0.8878]], "relaxed_in": "r²SCAN+rVV10", "starting_structure": "a calculated one from the Open Quantum Materials Database"}, "ground_state": {"method": "r²SCAN+rVV10", "program": "our DFT code", "energy_above_hull_meV_per_atom": 82, "magnetic_order": "none"}, "notes_on_the_results": {"notes": ["The remaining notes are on the crystal's structure and ground state.", "The crystal lies 82 meV per atom above another structure of this formula, one from OQMD in space group P4/nmm too but with its atoms arranged differently."]}, "run_times": {"this_property": ["Our DFT code, r²SCAN+rVV10 single point with Bader charges (10 atoms, 384 k-points): 41 s on 4 vCPUs (Intel Xeon)."]}}